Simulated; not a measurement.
{"step": "Si3H8* → SiH3SiHSiH3* + H*", "covered_by": "(Cp)*, 6 in the cell, or 3.6 a nm²", "abbreviations": {"Cp": "cyclopentadienyl, C5H5"}, "face": "tetragonal MoSi₂(112)", "about": "Part of a network of reactions for the thermal atomic layer deposition of MoSi2 on itself. The slab was cut from the crystal at rev-vdW-DF2's lattice (a = 3.215, c = 7.867 Å), and is 8.3 Å thick, with its lowest 57% of atoms held and Si outermost. In rev-vdW-DF2 it had the lowest surface energy of 19 endings of 9 low-index faces that aren't polar, each in its smallest cell, at chemical potentials midway between those of the film's equilibria with its two neighbouring solids. In rev-vdW-DF2's tests of this slab with Cl, CO and an adatom, a finer k-mesh than the energies' moved an energy of adsorption by up to 0.02 eV (1.8%), a wider cell (where the site was the same) by 0.03 eV (2.3%), and more held layers by 0.09 eV (7.4%), where the percentages are of those energies' mean size. Its outer atoms shift off their symmetric places, in patterns that lie within 0.02 eV a cell of one another. The film is taken to be this form of the crystal, though it may grow in another, or be amorphous.", "method": "Plane-wave PAW DFT in our DFT code. rev-vdW-DF2 made the structures and vibrations, from starts that learned potentials proposed, and r²SCAN+rVV10, optB88-vdW and RPBE are single points on those structures. optB88-vdW is close kin to rev-vdW-DF2, so their agreement shows little. RPBE has no dispersion, so it binds large fragments too weakly, to the slab and to each other. A star marks what is adsorbed. Energies are electronic, with no zero-point energy unless they say so. PET-MAD ran with D3 dispersion. The slab is Mo32Si80, with its lowest 64 atoms held, in a cell of 1.65 nm² by 30 Å, with a dipole correction. Its k-mesh is 2×2 shifted for structures and 2×2 shifted for energies, which are extrapolated from a Gaussian smearing of 0.2 eV. Each energy had a search for lower electronic states. rev-vdW-DF2's also tested for a magnet, and the other methods have spin only where it found one. In a bond or a structure the slab's atoms are marked (s) and the layer's (l), and z is from the slab's highest atom under the layer alone. Atoms count as bonded within 1.22 times the sum of their covalent radii plus 0.1 Å, and hollows of different stacking aren't told apart. Wavenumbers are with the slab held still, so by the reduced mass the stretch of a bond to one of its atoms is too low, by up to about half where that atom is much the lighter. The layer is held still too, so the stretch of a heavy atom's bond to one of its light atoms can be several times too low. The layer's copies are spectators, and whatever the equation names is added to them. Every structure has that same count, which stay whole on the slab but are arranged anew, and its energy is taken against the layer alone, as its own search arranged it, which needn't be the lowest way. What is added can squeeze the spectators into the rest of a small cell, which can cost more than on a wide face at this coverage. Only a metal atom that is added, bare or in a complex, may bond to spectators, and not if one of its ligands is their like. Any other bond to one counts as another species, and so as another step. Whether such a layer would form, or last at a process's temperature, isn't tested here. Each reactant and product is at its lowest found, in a cell of its own with the whole layer. But Si3H8* was sought by landing the free molecule, so a lower form may lie behind a barrier. A path may pass through such a form, and the values still count from the given one.", "the_layer_alone_in_rev-vdW-DF2": {"copies_by_their_bonds": {"C to 1 Si": 6}}, "search": "The learned potential PET-MAD began 18 scans and 40 guesses with the bonds half made, tried tops in 96 further arrangements of the spectators, and refined the lowest. DFT tried 1 of its lowest paths, and a lower one may exist. Moves between sites, of the spectators too, are taken to be faster than the step.", "known_errors": ["Against 15 barriers of small molecules on Ru, Rh, Ir and NiAl, derived from measurements (three are those of functionals that match molecular beams, one of them RPBE), the mean absolute error was 0.41 eV (46% of the mean size) in rev-vdW-DF2, 0.50 (55%) in r²SCAN+rVV10, 0.35 (39%) in optB88-vdW and 0.16 (18%) in RPBE. On average rev-vdW-DF2 put the 7 from the gas 0.56 eV (77%) too low, the 5 splittings on the surface 0.29 eV (31%) too low and the 3 recombinations 0.28 eV (22%) too high. In rev-vdW-DF2, 29 differences between them of over 0.2 eV (0.87 on average) were 58% off, and 86% had the right sign. So rev-vdW-DF2 missed our pass mark (0.2 eV and 25%, with differences under 50% off and 85% right in sign). RPBE met it. Trends between faces are barely tested. No measured case had a halogen, a precursor or a large ligand, or was on Mo or a silicide.", "That check is of clean faces. Among spectators only two values were checked, water's binding among O on Ru and CO's barrier to burning among O on Rh (with 0.44 of a layer, against the measured 0.5), and the mean absolute error was 0.18 eV (20% of the mean size) in rev-vdW-DF2, 0.33 (37%) in r²SCAN+rVV10, 0.18 (21%) in optB88-vdW and 0.27 (30%) in RPBE. These are too few for a pass.", "A lower arrangement may exist. A fragment that is no step's reactant has seldom had such a start.", "Of 161 random states and tops on covered faces, a search twice as long from another seed found one lower by over 0.1 eV for 29 (18%), by 1.12 eV at most, and only a higher one for 25. It found one for 1 of the 2 that had none.", "In 14 random cases with no spin in the narrower cells, VASP's r²SCAN+rVV10 gave the saddles' heights over their two ends within 0.008 eV of this program's on average (1.0% of their mean size), and 0.04 eV at worst."], "outcome": "The top is a saddle that was converged on DFT's forces, with a negative curvature along its mode. DFT relaxations from its two sides gave the structures before and after it. Those could stop at 0.05 eV/Å, so either may be a shelf and no true minimum.", "top_above_the_reactants_eV": {"covered": {"rev-vdW-DF2": 1.35, "r²SCAN+rVV10": 1.32, "optB88-vdW": 1.4, "RPBE": 2.27, "range": "0.95 eV, 60% of their mean size (0.08 eV without RPBE)"}, "clean": {"rev-vdW-DF2": 0.38, "r²SCAN+rVV10": 0.33, "optB88-vdW": 0.46, "RPBE": 0.43}}, "top_above_the_free_molecule_eV": {"covered": {"rev-vdW-DF2": 0.94, "r²SCAN+rVV10": 0.9, "optB88-vdW": 0.83, "RPBE": 2.63, "range": "1.80 eV, 136% of their mean size (0.11 eV without RPBE)", "signs": "agree"}, "clean": {"rev-vdW-DF2": -0.16, "r²SCAN+rVV10": -0.19, "optB88-vdW": -0.18, "RPBE": 0.7}}, "top_above_the_products_eV": {"covered": {"rev-vdW-DF2": 1.05, "r²SCAN+rVV10": 1.08, "optB88-vdW": 1.07, "RPBE": 1.09, "range": "0.04 eV, 4% of their mean size (0.03 eV without RPBE)"}, "clean": {"rev-vdW-DF2": 1.6, "r²SCAN+rVV10": 1.71, "optB88-vdW": 1.67, "RPBE": 1.65}}, "reaction_energy_eV": {"covered": {"rev-vdW-DF2": 0.3, "r²SCAN+rVV10": 0.25, "optB88-vdW": 0.34, "RPBE": 1.18, "range": "0.93 eV, 180% of their mean size (0.09 eV without RPBE)", "signs": "agree"}, "clean": {"rev-vdW-DF2": -1.22, "r²SCAN+rVV10": -1.37, "optB88-vdW": -1.2, "RPBE": -1.22}}, "rise_of_the_top_from_the_clean_face_eV": {"rev-vdW-DF2": 1.1, "r²SCAN+rVV10": 1.09, "optB88-vdW": 1.01, "RPBE": 1.92, "range": "0.91 eV, 71% of their mean size (0.09 eV without RPBE)", "signs": "agree"}, "rates": {"about": "By transition-state theory, at kT/h over the highest in free energy of the top and the two sides, with no tunnelling, diffusion or count of equivalent paths. Where two fragments meet, a constant is per site, and is to be multiplied by both coverages. The adsorbate's atoms vibrate harmonically on a rigid slab, with imaginary modes and those under 50 cm⁻¹ raised to that, which understates the entropy of what is loosely bound. They leave out the layer's own vibrations and the entropy of its arrangements.", "°C": [200, 300, 400], "forward": {"rev-vdW-DF2_zero_point_change_to_the_top_eV": -0.1, "rev-vdW-DF2_prefactor_over_the_top_at_300_°C_per_s": "1.5e+11", "log10_rate_constant_per_s": {"rev-vdW-DF2": [-2.2, 0.2, 1.8], "r²SCAN+rVV10": [-1.9, 0.4, 2.0], "optB88-vdW": [-2.7, -0.3, 1.5], "RPBE": [-12.0, -7.9, -5.0], "range": [10.1, 8.3, 7.0], "range_without_RPBE": [0.8, 0.7, 0.5]}}, "backward": {"rev-vdW-DF2_zero_point_change_to_the_top_eV": -0.07, "rev-vdW-DF2_prefactor_over_the_top_at_300_°C_per_s": "9.4e+12", "log10_rate_constant_per_s": {"rev-vdW-DF2": [2.5, 4.4, 5.7], "r²SCAN+rVV10": [2.2, 4.1, 5.5], "optB88-vdW": [2.3, 4.2, 5.6], "RPBE": [2.0, 4.0, 5.4], "range": [0.5, 0.4, 0.3], "range_without_RPBE": [0.3, 0.3, 0.2]}}, "from_the_gas": {"about": "Of an ideal gas that is trapped at every collision, and then either leaves or takes this step, on 15 sites a nm². It assumes a free way to where the path begins, which may be a ready hole in the layer, so the real chance may be orders of magnitude lower.", "collisions_per_site_and_s_at_10_Pa": [8400.0, 7600.0, 7000.0], "log10_chance_per_collision_if_the_way_in_is_free": {"rev-vdW-DF2": [-15.3, -13.5, -12.2], "r²SCAN+rVV10": [-14.9, -13.2, -11.9], "optB88-vdW": [-14.2, -12.6, -11.4], "RPBE": [-33.3, -28.4, -24.9], "range": [19.1, 15.8, 13.5], "range_without_RPBE": [1.1, 0.9, 0.8]}}}, "in_rev-vdW-DF2": {"apart": {"Si3H8*": "it lies clear of the slab", "H*": "H to 1 Mo", "SiH3SiHSiH3*": "Si to 1 Si"}, "along_the_path": {"before": {"eV_against_the_top_on_the_structures_mesh": -0.84, "parting_Si5–H7_Å": 1.5, "bonded": "it lies clear of the slab"}, "top": {"eV_against_the_top_on_the_structures_mesh": 0.0, "parting_Si5–H7_Å": 1.79, "bonded": "Si to 1 Si; H to 1 Si"}, "after": {"eV_against_the_top_on_the_structures_mesh": -0.49, "parting_Si5–H7_Å": 3.1, "bonded": "Si to 1 Si; H to 1 Si"}}, "at_the_top": {"bonds_to_the_slab_Å": {"Si5–Si(s)": [2.57], "H7–Si(s)": [1.81]}, "own_bonds_Å": {"Si1–H2": 1.49, "Si1–H3": 1.5, "Si1–H4": 1.5, "Si1–Si5": 2.38, "Si5–H6": 1.5, "Si5–H7": 1.79, "Si5–Si8": 2.37, "Si8–H9": 1.49, "Si8–H10": 1.5, "Si8–H11": 1.5}, "bader_charge_e": -0.25, "bader_charges_e": {"Si1": 1.94, "Si5": 0.83, "Si8": 1.86}, "work_function_eV": {"the_layer_alone": 4.54, "with_it": 4.63}, "wavenumbers_cm-1": "501i 70 77 114 120 143 157 189 234 287 387 396 455 468 510 549 583 659 699 823 849 879 901 908 912 916 2099 2109 2126 2127 2141 2161 2192", "to_the_nearest_spectators_Å": ["H11–H(l) 2.12", "Si8–H(l) 2.59", "Si1–H(l) 2.72"], "structure_Å": "Si1 0.00 0.00 4.32; H2 0.45 1.41 4.21; H3 1.04 -0.78 5.05; H4 -1.26 -0.04 5.12; Si5 -0.50 -1.18 2.31; H6 -1.95 -1.56 2.40; H7 -0.79 0.07 1.06; Si8 0.80 -3.06 2.94; H9 2.21 -2.58 3.01; H10 0.46 -3.68 4.26; H11 0.72 -4.10 1.87; Si(s) 0.28 -1.73 -0.07; Si(s) -0.58 0.88 -0.55; H(l) -0.07 -5.95 2.56; H(l) -1.72 -3.57 2.65; H(l) -1.40 1.71 2.73"}}, "notes": ["Some of the clean face's values are from a cell of another width.", "In RPBE the reactant lies above the free molecule at this structure, so barriers and rates from that state mean little there."], "run_times": ["a search for a fragment's layers with the learned potential PET-MAD (212 atoms): 7,600 s on 16 vCPUs (AMD EPYC).", "anneals by molecular dynamics, and relaxations with a learned potential, and not DFT (172 atoms): 122 s on one shared H100.", "relaxations with a learned potential, and not DFT (172 atoms): 3 s on one shared H100.", "rev-vdW-DF2 relaxation of a slab in our DFT code, 5 runs (172 atoms): 415 to 617 s each on 16 vCPUs (AMD EPYC).", "rev-vdW-DF2 single point on a slab in our DFT code, with a search for lower electronic states, 4 runs (172 to 183 atoms): 52 to 389 s each on 16 vCPUs (AMD EPYC).", "a search for a fragment's poses with the learned potential PET-MAD (123 atoms): 617 s on 16 vCPUs (AMD EPYC).", "a search for a step's saddles with the learned potential PET-MAD, 2 runs (123 to 183 atoms): 2,392 to 3,727 s each on 16 vCPUs (AMD EPYC, Intel Xeon).", "a search for a fragment's poses among spectators with the learned potential PET-MAD (183 atoms): 1,495 s on 16 vCPUs (Intel Xeon).", "rev-vdW-DF2 search for a saddle and its ends in our DFT code, with the learned potential PET-MAD choosing the steps (183 atoms): 1,078 s on 16 vCPUs (Intel Xeon).", "r²SCAN+rVV10 single point on a slab in our DFT code, with a search for lower electronic states, 2 runs (172 to 183 atoms): 192 to 218 s each on 16 vCPUs (Intel Xeon).", "optB88-vdW single point on a slab in our DFT code, with a search for lower electronic states, 2 runs (172 to 183 atoms): 80 to 149 s each on 16 vCPUs (Intel Xeon).", "RPBE single point on a slab in our DFT code, with a search for lower electronic states, 2 runs (172 to 183 atoms): 66 to 71 s each on 16 vCPUs (Intel Xeon).", "rev-vdW-DF2 force constants of an adsorbate by finite differences in our DFT code, 2 runs (183 atoms): 657 to 1,172 s each on 16 vCPUs (AMD EPYC, Intel Xeon)."]}